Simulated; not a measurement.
{"formula": "Sr3In2Ge4", "space_group": "C2/m", "property": "electric field gradients and quadrupole couplings", "method": {"name": "r²SCAN", "program": "dft", "known_error": "In our tests on 74 crystals, 83 quadrupole couplings of various elements lay typically 10% from the measured ones, and within 25% four times in five, though small ones can be far off."}, "notes": ["The gradients are for atoms at rest. Vzz is the tensor's principal value of largest size. A coupling is the size of eQVzz/h, for the isotope's tabulated quadrupole moment Q (Stone, IAEA, INDC(NDS)-0833, 2021). A site's number counts its element's sites in the structure's order.", "Spin–orbit coupling is left out, which can move the gradients at and beside In. In our tests it moved some heavy elements' by next to nothing, and Bi's in Bi₂Se₃ by over half."], "caution": "Some of these results are doubtful; see the notes after them.", "structure": {"cell": {"a": 12.951, "b": 4.301, "c": 9.3, "beta": 111.55}, "sites": [["Sr", "2a", 0, 0, 0], ["Sr", "4i", 0.3934, 0, 0.3127], ["In", "4i", 0.3002, 0, 0.6604], ["Ge", "4i", 0.0937, 0, 0.3914], ["Ge", "4i", 0.2921, 0, 0.9579]], "relaxed_in": "r²SCAN", "starting_structure": "a calculated one from the Alexandria database"}, "values": {"sites": {"Sr1": {"Vzz_1e21_V_per_m2": -0.98, "asymmetry": 0.63, "isotope": "87Sr", "quadrupole_coupling_size_MHz": 7.23, "highest_NQR_line_MHz": 1.17}, "Sr2": {"Vzz_1e21_V_per_m2": -2.19, "asymmetry": 0.53, "isotope": "87Sr", "quadrupole_coupling_size_MHz": 16.2, "highest_NQR_line_MHz": 2.63}, "In": {"Vzz_1e21_V_per_m2": 9.72, "asymmetry": 0.63, "Vzz_axis": "at 86° to its shortest bond (to Ge)", "isotope": "115In", "quadrupole_coupling_size_MHz": 181, "highest_NQR_line_MHz": 29.2}, "Ge1": {"Vzz_1e21_V_per_m2": 3.06, "asymmetry": 0.03, "isotope": "73Ge", "quadrupole_coupling_size_MHz": 14.5, "highest_NQR_line_MHz": 2.42}, "Ge2": {"Vzz_1e21_V_per_m2": -11.4, "asymmetry": 0.4, "isotope": "73Ge", "quadrupole_coupling_size_MHz": 53.9, "highest_NQR_line_MHz": 8.87}}}, "ground_state": {"method": "r²SCAN", "program": "dft", "energy_above_hull_meV_per_atom": 36, "magnetic_order": "none"}, "notes_on_the_results": {"notes": ["By Löwdin's projections, In's p orbital along the axis of Vzz holds 0.57 electrons, and the two across it 0.68 each on average. These counts move charge from anions to cations, so they compare only between sites with like neighbours, and to about 0.03 electron. In our tests an imbalance of under 0.2 electron followed the gradient poorly.", "At Sr1, Sr2, Ge1 and Ge2, a coarser mesh of k-points may change the gradient by up to a quarter, or by 0.04 × 10²¹ V/m² where it is small.", "The remaining notes are on the crystal's structure and ground state.", "The ground state's bands, in r²SCAN, touch or overlap only slightly, and that functional can close a real gap."]}, "run_times": {"this_property": ["r²SCAN single point with electric field gradients, 2 runs (9 atoms): 18 s (875 k-points) and 29 s (1,920 k-points) on 16 vCPUs (AMD EPYC).", "r²SCAN single point (9 atoms, 432 k-points): 18 s on 16 vCPUs (AMD EPYC).", "Together these used 17 vCPU-minutes."]}}